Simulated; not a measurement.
{"material": "P6₃/mmc PtSn(10-10) on Im-3m Ta(110)", "family": "joints between two conductors", "design": {"substrate": "Ta", "film": "PtSn", "fit": 1}, "method": "One abrupt interface between two stoichiometric slabs in vacuum, at 0 K, with the film strained to the substrate. Indices are on the axes of each space group's standard setting. Each crystal was relaxed beforehand in r²SCAN+rVV10 in VASP. The learned potential PET-MAD ranked its faces and endings, and with D3 chose the arrangement, and but for magnetic metals and some other magnets set the film's thinning and inner displacements and each slab's far face, which DFT holds as they are. r²SCAN+rVV10 in our DFT code (PAW, 480 eV, dipole correction) relaxed up to 6 Å on each side of the interface, and the same atoms of each slab alone, for up to three pairs of endings. The values are those of the pair with the highest work of separation less the cost of its two cuts, which is the potential's less what the bare slabs gain in DFT.", "check_against_measurements": {"summary": "The works were compared with published values for 30 pairs. The 6 pairs of solid elements, whose values rest on estimated surface energies, were 0.27 J/m² off (root mean square), but the 24 of a metal on a carbide, nitride or boride, mostly measured as liquid drops and then raised by 28% (the median by which the solid metals' calculated surface energies exceed their liquids' measured surface tensions), were 1.3 J/m² too high on average, and their differences hardly beat predicting none (1.15 against 1.26 J/m²). The work functions of 41 faces, nearly all of elements, were 0.31 eV off, and 0.11 eV too low on average. Works between other compounds, and the distance, are unchecked. About a fifth of the library was added after this comparison: most of its magnets, ordered alloys and semimetals, every crystal of over 24 atoms, and those with Pr, Nd or a noble gas.", "properties": {"work of separation": {"bar": "missed, with an error in a change of 1.18 J/m², against a bar of 0.45 and 1.44 for predicting no change", "least_change_taken_as_resolved": "1.45 J/m²"}, "contact potential": {"bar": "missed, with an error in a change of 0.41 eV, against a bar of 0.30 and 0.82 for predicting no change", "least_change_taken_as_resolved": "0.45 eV"}}}, "warnings": ["Nothing tests how far the two crystals would react in time, or whether this interface could be grown. Other faces, endings or oxygen contents can give very different values."], "caution": "Some of these results are doubtful; see the notes after them.", "substrate": {"formula": "Ta", "space_group": "Im-3m", "lattice_lengths_A": [3.294, 3.294, 3.294], "face": "(110)", "cells_in_the_ending": 1, "outer_planes_before_relaxing": "Ta, Ta at 2.3 Å", "bare_work_function_eV": 4.94}, "film": {"formula": "PtSn", "space_group": "P6_3/mmc", "lattice_lengths_A": [4.128, 4.128, 5.466], "face": "(10-10)", "cells_in_the_ending": 1, "outer_planes_before_relaxing": "Sn, Pt₂ at 1.2 Å, Sn at 2.4 Å", "on_the_relaxed_bare_face": "each element's outermost atom lies at a depth of 0.0 Å for Sn and 1.1 Å for Pt", "note": "The lattice lengths are the unstrained crystal's, and the bare levels the strained film's.", "bare_work_function_eV": 4.48}, "fit": "2 cells of PtSn(10-10) on 6 of Ta(110), with [0001] along [1-1-1], in 46.0 Å² and 62 atoms; the film is strained by +4.4% and −2.3% in the plane and −0.4% along its normal", "values": {"work_of_separation_J_per_m2": 3.18, "shortest_distance_across_A": 2.69, "contact_potential_eV": -0.46}, "standard_errors": {}, "definitions": {"work_of_separation_J_per_m2": "The energy to part the interface into two relaxed slabs, with the film still strained.", "shortest_distance_across_A": "The shortest distance between an atom of the substrate and one of the film.", "contact_potential_eV": "The film's work function less the substrate's, on the bare faces that join."}, "search": ["the learned potential PET-MAD, with D3's dispersion, relaxed 32 placings, and has a work of separation of 3.30 J/m² for this one", "PtSn ends, before relaxing and in one cell of its face, in Sn, Pt₂ at 1.2 Å, Sn at 2.4 Å"], "other_endings": [], "bonding": "shortest distance across 2.69 Å (Pt–Ta, the film's atom first); contacts within 1.17 times their covalent radii and 0.7 Å of both atoms' shortest: Pt–Ta 19.6 per nm² at 2.69–3.21 Å, Sn–Ta 13.0 per nm² at 2.75–3.35 Å", "structure": {"cell_A": [[-5.705, 0.0, 0.0], [0.0, -8.069, 0.0], [0.0, 0.0, 38.4]], "symbols": "Ta Ta Ta Ta Ta Ta Ta Ta Ta Ta Ta Ta Ta Ta Ta Ta Ta Ta Ta Ta Ta Ta Ta Ta Ta Ta Ta Ta Ta Ta Sn Pt Pt Sn Sn Pt Pt Sn Sn Pt Pt Sn Sn Pt Pt Sn Sn Pt Pt Sn Sn Pt Pt Sn Sn Pt Pt Sn Sn Pt Pt Sn", "substrate_atoms": 30, "positions_from_the_learned_potential_A": [[-3.8, -5.38, 7.39], [-2.85, -4.04, 9.6], [-3.8, -5.38, 11.96], [-2.87, -4.07, 14.31], [-3.88, -5.37, 16.69], [-4.75, -2.69, 7.39], [-3.8, -1.35, 9.6], [-4.75, -2.69, 11.96], [-3.82, -1.37, 14.32], [-4.71, -2.63, 16.72], [-0.95, -5.38, 7.39], [-5.71, -4.04, 9.6], [-0.95, -5.38, 11.96], [-5.7, -4.0, 14.31], [-0.99, -5.4, 16.47], [-1.9, -2.69, 7.39], [-0.95, -1.35, 9.6], [-1.9, -2.69, 11.96], [-0.95, -1.32, 14.31], [-1.87, -2.74, 16.49], [-2.85, -0.0, 7.39], [-1.9, -6.72, 9.6], [-2.85, -0.0, 11.96], [-1.91, -6.73, 14.27], [-2.86, -8.05, 16.53], [-5.7, -0.0, 7.39], [-4.75, -6.72, 9.6], [-0.0, -8.07, 11.96], [-4.75, -6.72, 14.34], [-0.02, -8.07, 16.68], [-5.37, -7.97, 31.01], [-3.93, -1.92, 29.93], [-1.11, -1.93, 29.93], [-2.52, -3.94, 28.79], [-5.38, -1.92, 27.64], [-3.95, -7.97, 26.45], [-1.1, -7.97, 26.45], [-2.52, -1.92, 25.26], [-5.38, -7.97, 24.11], [-3.9, -2.06, 22.94], [-1.01, -1.88, 22.86], [-2.3, -3.93, 21.64], [-4.87, -2.13, 20.41], [-4.2, -7.97, 18.89], [-0.71, -7.96, 20.58], [-1.9, -1.49, 18.91], [-5.37, -3.94, 31.01], [-3.93, -5.96, 29.93], [-1.11, -5.96, 29.93], [-2.52, -7.97, 28.79], [-5.38, -5.95, 27.64], [-3.95, -3.93, 26.45], [-1.1, -3.93, 26.45], [-2.52, -5.95, 25.26], [-5.38, -3.93, 24.11], [-3.89, -5.81, 22.95], [-0.99, -5.99, 22.84], [-2.82, -7.97, 21.99], [-4.87, -5.75, 20.43], [-3.09, -3.89, 18.98], [-0.22, -4.0, 18.7], [-1.98, -6.36, 18.89]], "relaxed_positions_A": [[-3.8, -5.38, 7.39], [-2.85, -4.04, 9.6], [-3.8, -5.38, 11.96], [-2.87, -4.05, 14.27], [-3.9, -5.37, 16.67], [-4.75, -2.69, 7.39], [-3.8, -1.35, 9.6], [-4.75, -2.69, 11.96], [-3.8, -1.36, 14.29], [-4.71, -2.64, 16.67], [-0.95, -5.38, 7.39], [-5.71, -4.04, 9.6], [-0.95, -5.38, 11.96], [-5.7, -4.01, 14.28], [-1.0, -5.41, 16.44], [-1.9, -2.69, 7.39], [-0.95, -1.35, 9.6], [-1.9, -2.69, 11.96], [-0.94, -1.33, 14.25], [-1.86, -2.73, 16.47], [-2.85, -0.0, 7.39], [-1.9, -6.72, 9.6], [-2.85, 0.0, 11.96], [-1.9, -6.73, 14.23], [-2.82, -8.05, 16.52], [-5.7, -0.0, 7.39], [-4.75, -6.72, 9.6], [0.0, -8.07, 11.96], [-4.74, -6.72, 14.3], [0.01, -8.07, 16.63], [-5.41, -7.96, 31.03], [-3.97, -1.91, 29.95], [-1.15, -1.91, 29.95], [-2.56, -3.92, 28.81], [-5.41, -1.9, 27.66], [-3.98, -7.95, 26.47], [-1.13, -7.95, 26.47], [-2.56, -1.9, 25.29], [-5.41, -7.95, 24.14], [-3.96, -2.02, 22.97], [-1.06, -1.87, 22.92], [-2.36, -3.91, 21.7], [-4.89, -2.1, 20.41], [-4.21, -7.94, 18.87], [-0.71, -7.94, 20.6], [-1.92, -1.49, 18.93], [-5.41, -3.92, 31.03], [-3.97, -5.94, 29.95], [-1.15, -5.94, 29.95], [-2.56, -7.96, 28.81], [-5.41, -5.93, 27.66], [-3.98, -3.92, 26.47], [-1.13, -3.92, 26.47], [-2.56, -5.93, 25.29], [-5.41, -3.92, 24.14], [-3.95, -5.8, 22.98], [-1.05, -5.97, 22.91], [-2.82, -7.95, 22.0], [-4.9, -5.72, 20.42], [-3.17, -3.88, 19.0], [-0.3, -3.97, 18.64], [-1.98, -6.34, 18.89]], "largest_force_eV_per_A": 0.018}, "notes_on_the_results": {"warnings": ["The joined cell has rearranged, moving an atom of Pt in PtSn by 1.3 Å, and another search could end elsewhere."]}, "run_times": ["structure search with the learned potential PET-MAD and D3 (62 atoms): 100 s on 16 vCPUs (AMD EPYC).", "r²SCAN+rVV10 relaxation of a slab in our DFT code, 3 runs (30 to 62 atoms): 38 to 195 s each on 16 vCPUs (AMD EPYC, Intel Xeon).", "r²SCAN+rVV10 single point of a slab in our DFT code, 3 runs (30 to 62 atoms): 22 to 120 s each on 16 vCPUs (AMD EPYC)."]}